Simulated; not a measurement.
{"formula": "Mn2Co3Zn3", "space_group": "Pmmm", "property": "magnetocrystalline anisotropy and orbital moments", "method": {"name": "r²SCAN with spin–orbit coupling, in the projected form, by second variation, summed by tetrahedra", "program": "dft", "known_error": "On 20 ferromagnetic metals in our tests, given their measured structures and orders, it had the measured easy direction for 16 and the anisotropy constant within a factor of two for 10, but another order can reverse its sign. r²SCAN has no unique form for spins that can tilt. On 60 random magnets with small cells, in the DFT code but with smearing, older PAW data and coarser k-meshes, the spin–orbit part in its multicollinear form, which we trust less, differed from the projected form's by a median of 21%, and had the other sign for 6. In the projected form, second variation came within 10% of self-consistent runs for 56 of the 58 of those that had both."}, "notes": ["The anisotropy field is 2K/M, the magnetic hardness is √(K/μ₀M²), and the bound on the energy product is for a coercivity as large as that field.", "The anisotropy is for 0 K, and includes the dipolar energy. We haven't tested the orbital moments against measurements.", "An element's sites are numbered as they come in the structure.", "The remaining notes are on the crystal's structure and ground state.", "r²SCAN puts the magnetic metals Cr, Fe and Co too low in energy beside many of their compounds, so one that has been made can seem unstable, most of all where that element is among its competing phases.", "r²SCAN can give a metal moments that are too large, or that the real one lacks, and can choose the wrong order."], "values": {"anisotropy_constant_MJ_per_m3": 0.35, "anisotropy_energy_meV_per_magnetic_atom": 0.044, "easy_axis": "a", "hard_axis": "c", "direction_is_clear_of_the_k_point_error": true, "anisotropy_field_T": 0.65, "magnetic_hardness_parameter": 0.49, "bound_on_the_energy_product_kJ_per_m3": 367, "spin_magnetisation_T": 1.36, "orbital_moments_μB": {"spins along a": {"Mn": 0.017, "Co1": 0.068, "Co2": 0.064, "Co3": 0.067, "Zn2": -0.003}, "spins along b": {"Mn": 0.014, "Co1": 0.064, "Co2": 0.067, "Co3": 0.067, "Zn2": -0.003}}}, "structure": {"cell": {"a": 3.464, "b": 3.779, "c": 7.59}, "sites": [["Mn", "2q", 0, 0, 0.2455], ["Co", "1b", 0.5, 0, 0], ["Co", "1d", 0.5, 0, 0.5], ["Co", "1e", 0, 0.5, 0], ["Zn", "1g", 0, 0.5, 0.5], ["Zn", "2t", 0.5, 0.5, 0.2446]], "relaxed_in": "r²SCAN", "starting_structure": "a calculated one from the Alexandria database"}, "ground_state": {"method": "r²SCAN", "program": "dft", "energy_above_hull_meV_per_atom": 35, "magnetic_order": "ferromagnetic"}, "notes_on_the_results": {"notes": ["Spin–orbit coupling is added to the collinear state by second variation. In r²SCAN the spin moments within atomic spheres are Mn 3.48, Co1 1.80, Co2 1.56, Co3 1.83, Zn1 −0.07, Zn2 −0.08 μB. The magnetic atoms are taken to be those of Mn, Co1, Co2 and Co3.", "The easiest direction is a. Spins along b cost 0.044 meV per magnetic atom more, and along c, the hardest, 0.138. The barrier between the first two is K = 0.354 MJ/m³, to within about 0.023 from the k-points and how they are summed.", "In meV per magnetic atom, the energy along b less that along a is made of +0.0218 from spin–orbit coupling in second variation with smearing, +0.0005 from removing the smearing and +0.0217 from the dipolar fields between the atoms (without a sample's shape). Half the change in each element's spin–orbit energy is Mn −0.0086, Co +0.0474, Zn −0.0177. That splits what two elements cause together equally between them, and would add up to the first part if second order were exact.", "Orbital moments are means over a site's atoms, projected on orthogonalised (Löwdin) atomic orbitals, in second variation, and positive where parallel to the atom's spin.", "The dipolar part is summed over the spin density of the run without spin–orbit coupling. It leaves out each atom's field on itself, taking an atom to be all the points that lie nearest to it. With touching spheres as the atoms, it would be +0.0213 meV per magnetic atom, in place of +0.0217.", "In its projected form, r²SCAN sees the spin density only along the direction that is being tested, so a tilt of the spins away from that direction has no exchange field.", "The finest k-mesh has 3,456 points. The directions' energies are summed on it by tetrahedra, which have no smearing but converge more slowly with the k-mesh. The density, the spin and orbital moments and the elements' shares have a Gaussian smearing of 0.1 eV. The PAW data and the cutoff, of 561 eV, are the defaults of the DFT code."]}, "run_times": {"this_property": ["r²SCAN single point (8 atoms, 432 k-points, spin-polarised): 39 s on 4 vCPUs (Intel Xeon).", "NumPy and SciPy, dipolar sum over the spin density: 5 s on 4 vCPUs (Intel Xeon).", "r²SCAN single point with force-theorem magnetic anisotropy, continued from the converged state (8 atoms, 432 k-points, 3,456-point k-mesh for the non-self-consistent bands, spin-polarised): 5.7 min on 4 vCPUs (Intel Xeon).", "Together these used 26 vCPU-minutes."]}}